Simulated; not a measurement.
{"formula": "Ag4Au3Zn", "space_group": "Immm", "property": "orbital make-up of the electronic states", "method": {"name": "r²SCAN, with Löwdin's projections of the states", "program": "our DFT code", "known_error": "In our tests on 61 crystals, our DFT code and VASP agreed within 0.05 eV on a centre and 1 point on a share nine times in ten, but another choice of orbitals often changes a share by 10 to 60% of itself, and typically moves a centre by 0.1 eV, or by 0.3 for an early metal's d and 0.7 for a metal's p."}, "notes": ["Our DFT code projects the states on free atoms' orbitals, made orthogonal by Löwdin's method, and our own script averages over energy, so counts and shares are approximate.", "A shell's centre is the mean energy of the middle 80% of its filled states, over all its element's atoms, and its marks are the means around their 10% and 90% points. Its count includes its share of the bonds, so a formally empty shell has one too.", "In our tests against measurement (in arXiv:1505.05245 and arXiv:2007.11150), r²SCAN put the d states of Zn and Cd 1.6 to 3.2 eV too high.", "Energies are from the Fermi level, and states are counted down to −12 eV, or −17 for Zn 3d. A shell may have gaps between its marks, so its centre is a mean and needn't be a level. Weight in a distant band can pull a mark far out, and the centre too.", "Densities of states are of both spins, and are converged to about 5%, except beside narrow peaks and in dips. Those at the Fermi level are averaged over about 0.1 eV, so beside a steep edge they take in its tail.", "These states are calculated without spin–orbit coupling, which would split Au 5d."], "caution": "Some of these results are doubtful; see the notes after them.", "values": {"filled_shells": {"Ag 4d": {"electrons_per_atom": 9.9, "centre_eV": -4.78, "lower_mark_eV": -6.2, "upper_mark_eV": -3.3}, "Au 5d": {"electrons_per_atom": 9.8, "centre_eV": -4.51, "lower_mark_eV": -6.4, "upper_mark_eV": -2.9}, "Zn 3d": {"electrons_per_atom": 10.0, "centre_eV": -7.74, "lower_mark_eV": -7.8, "upper_mark_eV": -7.0}}, "states_at_the_fermi_level_per_eV_per_atom": 0.27, "mean_states_per_eV_per_atom_in_ranges_from_the_fermi_level": {"−1.5 to 0 eV": 0.27, "−0.3 to 0 eV": 0.28, "0 to 0.3 eV": 0.27, "0 to 1.5 eV": 0.26}, "shares_at_the_fermi_level_percent": {"Au 5d": 10, "Ag 4d": 8, "the rest": 82}, "states_at_the_fermi_level_per_eV_per_atom_of_its_element": {"Ag 4d": 0.042, "Au 5d": 0.074, "Zn 3d": 0.004}}, "structure": {"cell": {"a": 4.692, "b": 4.749, "c": 12.266}, "sites": [["Ag", "4i", 0, 0, 0.2512], ["Ag", "4j", 0.5, 0, 0.1228], ["Au", "2a", 0, 0, 0], ["Au", "4j", 0.5, 0, 0.3787], ["Zn", "2c", 0.5, 0.5, 0]], "relaxed_in": "r²SCAN", "starting_structure": "a calculated one from the Alexandria database"}, "ground_state": {"method": "r²SCAN", "program": "our DFT code", "energy_above_hull_meV_per_atom": 63, "magnetic_order": "none"}, "notes_on_the_results": {"notes": ["Within 1.5 eV of the Fermi level the density of states, per eV and atom and averaged over about 0.1 eV, is highest (0.29) at −1.10 eV. Within 1.5 eV of the Fermi level it is lowest (0.19) at the lower end of that range.", "The rest of the states lies in shells that aren't named, such as most elements' outer s, or in no orbital, as between the atoms. At the Fermi level it is so large that the named shells are a poor description. Most metals' empty p shells aren't projected on, so their neighbours' counts and shares take in part of that weight."]}, "run_times": {"this_property": ["Our DFT code, r²SCAN single point with density of states (8 atoms, 8×8×8 k-mesh, 15×15×15 k-mesh for the density of states): 16 s on 16 vCPUs (AMD EPYC)."]}}